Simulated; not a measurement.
{"formula": "CaAl2S4", "space_group": "Cccm", "property": "infrared spectrum", "method": {"name": "r²SCAN, from the harmonic vibrations at Γ and the Born charges", "program": "dft", "known_error": "In our tests of r²SCAN on 200 measured infrared and Raman lines of 41 crystals, half of the frequencies were within 1.6% and nine in ten within 7%, soft ones worst, but no intensity was compared with a measurement."}, "notes": ["By symmetry, the optical modes are 5Ag + 6B1g + 5B2g + 5B3g, seen in Raman spectra alone; 3B1u + 6B2u + 6B3u, seen in infrared spectra alone; and 3Au, seen in neither.", "Only a few kinds of bond are examined in naming a mode's motion, so it may also stretch others.", "The lines are at their harmonic, transverse frequencies. Stability away from Γ wasn't calculated. Intensities are areas, averaged over directions and for a mole of the formula as it's written. A relative one has the largest as 100, and is null where symmetry forbids the line. Brackets give the direction of the field that is absorbed. Only the main shares of the kinetic energy are given.", "The remaining notes are on the crystal's structure and ground state.", "The gap in r²SCAN is typically 20 to 30% too narrow, by our tests."], "caution": "The crystal's structure or ground state is in some doubt; see the notes after the results.", "values": {"infrared_active_lines": 15, "strongest_line_cm-1": 395, "its_intensity_km_per_mol": 877, "total_intensity_km_per_mol": 3248, "highest_polar_longitudinal_frequency_cm-1": 523, "lines": [{"frequency_cm-1": 69, "symmetry": "B3u (∥ a)", "relative_intensity": 2, "raman_active": false, "kinetic_energy": "S 67%, Al 28%"}, {"frequency_cm-1": 87, "symmetry": "B3g", "relative_intensity": null, "raman_active": true, "kinetic_energy": "Ca 95%"}, {"frequency_cm-1": 94, "symmetry": "B2u (∥ b)", "relative_intensity": 0, "raman_active": false, "kinetic_energy": "S 66%, Al 33%"}, {"frequency_cm-1": 100, "symmetry": "B2g", "relative_intensity": null, "raman_active": true, "kinetic_energy": "Ca 56%, S 41%"}, {"frequency_cm-1": 114, "symmetry": "B3u (∥ a)", "relative_intensity": 9, "raman_active": false, "kinetic_energy": "Ca 76%, S 18%"}, {"frequency_cm-1": 126, "symmetry": "Au", "relative_intensity": null, "raman_active": false, "kinetic_energy": "S 60%, Al 40%"}, {"frequency_cm-1": 131, "symmetry": "B3g", "relative_intensity": null, "raman_active": true, "kinetic_energy": "S 79%, Al 21%"}, {"frequency_cm-1": 137, "symmetry": "B2g", "relative_intensity": null, "raman_active": true, "kinetic_energy": "S 67%, Ca 33%"}, {"frequency_cm-1": 140, "symmetry": "B2u (∥ b)", "relative_intensity": 28, "raman_active": false, "kinetic_energy": "Ca 81%"}, {"frequency_cm-1": 154, "symmetry": "B1u (∥ c)", "relative_intensity": 21, "raman_active": false, "kinetic_energy": "Ca 76%, S 15%"}, {"frequency_cm-1": 159, "symmetry": "B3g", "relative_intensity": null, "raman_active": true, "kinetic_energy": "S 90%"}, {"frequency_cm-1": 171, "symmetry": "B3g", "relative_intensity": null, "raman_active": true, "kinetic_energy": "S 83%, Al 17%"}, {"frequency_cm-1": 176, "symmetry": "B2g", "relative_intensity": null, "raman_active": true, "kinetic_energy": "S 69%, Al 21%"}, {"frequency_cm-1": 183, "symmetry": "B1g", "relative_intensity": null, "raman_active": true, "kinetic_energy": "Al 51%, S 41%"}, {"frequency_cm-1": 188, "symmetry": "Ag", "relative_intensity": null, "raman_active": true, "kinetic_energy": "Al 54%, S 46%"}, {"frequency_cm-1": 190, "symmetry": "B1g", "relative_intensity": null, "raman_active": true, "kinetic_energy": "Ca 91%"}, {"frequency_cm-1": 194, "symmetry": "B2g", "relative_intensity": null, "raman_active": true, "kinetic_energy": "S 72%, Al 27%"}, {"frequency_cm-1": 205, "symmetry": "Au", "relative_intensity": null, "raman_active": false, "kinetic_energy": "S 98%"}, {"frequency_cm-1": 211, "symmetry": "B3u (∥ a)", "relative_intensity": 2, "raman_active": false, "kinetic_energy": "S 87%"}, {"frequency_cm-1": 213, "symmetry": "B2u (∥ b)", "relative_intensity": 10, "raman_active": false, "kinetic_energy": "S 88%"}, {"frequency_cm-1": 221, "symmetry": "B1u (∥ c)", "relative_intensity": 18, "raman_active": false, "kinetic_energy": "S 86%"}, {"frequency_cm-1": 293, "symmetry": "Ag", "relative_intensity": null, "raman_active": true, "kinetic_energy": "S 67%, Al 33%"}, {"frequency_cm-1": 293, "symmetry": "B1g", "relative_intensity": null, "raman_active": true, "kinetic_energy": "S 73%, Al 27%"}, {"frequency_cm-1": 310, "symmetry": "B3u (∥ a)", "relative_intensity": 0, "raman_active": false, "kinetic_energy": "S 100%"}, {"frequency_cm-1": 323, "symmetry": "B2u (∥ b)", "relative_intensity": 0, "raman_active": false, "kinetic_energy": "S 98%"}, {"frequency_cm-1": 364, "symmetry": "Ag", "relative_intensity": null, "raman_active": true, "kinetic_energy": "S 73%, Al 27%", "motion": "stretches Al–S"}, {"frequency_cm-1": 364, "symmetry": "B1g", "relative_intensity": null, "raman_active": true, "kinetic_energy": "S 73%, Al 27%", "motion": "stretches Al–S"}, {"frequency_cm-1": 369, "symmetry": "B3g", "relative_intensity": null, "raman_active": true, "kinetic_energy": "Al 57%, S 43%", "motion": "stretches Al–S"}, {"frequency_cm-1": 381, "symmetry": "B2g", "relative_intensity": null, "raman_active": true, "kinetic_energy": "S 52%, Al 48%", "motion": "stretches Al–S"}, {"frequency_cm-1": 384, "symmetry": "Ag", "relative_intensity": null, "raman_active": true, "kinetic_energy": "S 80%, Al 20%", "motion": "stretches Al–S"}, {"frequency_cm-1": 387, "symmetry": "B1g", "relative_intensity": null, "raman_active": true, "kinetic_energy": "S 79%, Al 20%", "motion": "stretches Al–S"}, {"frequency_cm-1": 395, "symmetry": "B3u (∥ a)", "relative_intensity": 100, "raman_active": false, "kinetic_energy": "Al 65%, S 35%", "motion": "stretches Al–S"}, {"frequency_cm-1": 398, "symmetry": "B2u (∥ b)", "relative_intensity": 23, "raman_active": false, "kinetic_energy": "Al 61%, S 39%", "motion": "stretches Al–S"}, {"frequency_cm-1": 449, "symmetry": "B1u (∥ c)", "relative_intensity": 65, "raman_active": false, "kinetic_energy": "Al 59%, S 41%", "motion": "stretches Al–S"}, {"frequency_cm-1": 458, "symmetry": "B3u (∥ a)", "relative_intensity": 49, "raman_active": false, "kinetic_energy": "Al 64%, S 36%", "motion": "stretches Al–S"}, {"frequency_cm-1": 459, "symmetry": "B2u (∥ b)", "relative_intensity": 45, "raman_active": false, "kinetic_energy": "Al 63%, S 37%", "motion": "stretches Al–S"}, {"frequency_cm-1": 499, "symmetry": "Au", "relative_intensity": null, "raman_active": false, "kinetic_energy": "Al 58%, S 42%", "motion": "stretches Al–S"}, {"frequency_cm-1": 519, "symmetry": "Ag", "relative_intensity": null, "raman_active": true, "kinetic_energy": "Al 66%, S 34%", "motion": "stretches Al–S"}, {"frequency_cm-1": 525, "symmetry": "B1g", "relative_intensity": null, "raman_active": true, "kinetic_energy": "Al 72%, S 28%", "motion": "stretches Al–S"}]}, "structure": {"cell": {"a": 5.938, "b": 10.189, "c": 10.188}, "sites": [["Ca", "4a", 0, 0, 0.25], ["Al", "8l", 0.0012, 0.2631, 0], ["S", "8k", 0.25, 0.25, 0.1674], ["S", "8l", 0.23, 0.9163, 0]], "relaxed_in": "r²SCAN", "starting_structure": "a calculated one from the Alexandria database"}, "ground_state": {"method": "r²SCAN", "program": "dft", "energy_above_hull_meV_per_atom": 14, "magnetic_order": "none"}, "notes_on_the_results": {"notes": ["The Born charges, as means over directions and each element's atoms, are 2.57 for Ca, 2.49 for Al and −1.89 for S. A line's dipole needn't follow from the mean Born charges, since their principal values run from 1.99 to 2.88 for Ca, from 2.10 to 3.26 for Al and from −2.26 to −1.39 for S.", "The remaining notes are on the crystal's structure and ground state.", "The crystal lies 14 meV per atom above another structure of this formula, one from the Materials Project in space group Fddd."]}, "run_times": {"this_property": ["r²SCAN DFPT Γ-point phonons, permittivity and Born charges with their ground state (14 atoms, 32 k-points, further k-points of its own for the field's response): 23 s on 16 vCPUs (Intel Xeon)."]}}